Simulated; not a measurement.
{"conductor": "Cu (fcc)", "boundary": "Σ3 (112)[1-10] symmetric tilt boundary", "disorientation_deg": 60.0, "guest": "Ta", "series": ["The resistance that guests add to the Σ3 (112)[1-10] symmetric tilt boundary of Cu (fcc)", "The resistance that Ta adds to conductors' grain boundaries"], "method": "Landauer transmission at zero bias between two semi-infinite perfect crystals, from plane-wave PAW DFT in our DFT code, in r²SCAN, PBEsol and LAK (the meta-GGA of Lebeda, Aschebrock and Kümmel), all on one structure. The junction's potential comes from a slab of 79 atoms, with about 15 Å or more of each crystal, k-points that span 38 Å or more, a Gaussian smearing of 0.1 eV and no search for lower electronic states. Each crystal's potential comes from a bulk run of its own. The plane waves fade out smoothly around 450 eV in r²SCAN, 360 eV in PBEsol and 570 eV in LAK. The conductance per area, G, is averaged over the electrons' energies at 300 K, with the atoms at rest, and is summed over 1,506 inequivalent k-points in r²SCAN, which the program refined. With G₁ and G₂ the perfect crystals' ballistic conductances, the specific resistance is 1/G − (1/G₁ + 1/G₂)/2, a formula that takes the arriving electrons' directions to be randomised. 1 fΩ m² is 10⁻¹⁵ Ω m². Those sizes and methods are of the cell with 6.39 guests per nm². The clean boundary has the same cutoffs, in its own repeat.", "structure_found_by": "The clean boundary is flat, ordered and at 0 K. 1,000 trials on interatomic potentials, ranked by the learned potential PET-MAD, proposed its forms. r²SCAN relaxed the best in a periodic bicrystal, whose boundaries are about 21 Å apart, and this is the lowest that ended soundly, or the simplest that ties with it. It was then set between two perfect crystals at r²SCAN's lattice, which were held at the offset of that bicrystal's grains, and r²SCAN relaxed the 27 Å between them again, in a slab with about 7 Å or more of each. At 1.6 guests per nm², a learned potential proposed the guest's sites, r²SCAN relaxed 7 of them, and the lowest sound one was taken. Each denser cell starts from that site in a smaller repeat, with no new search, so it needn't be the lowest form at its coverage, and whether it would form wasn't calculated. Every cell was relaxed as a bicrystal with guests at one of its two boundaries, whose grains could part and slide, and then between perfect crystals as the clean one was. The guests are an ordered array, and not a random one. The dilute guest had no moment over 0.1 μB, so no cell has spin.", "tests": "On 15 ordered grain boundaries in 11 conductors, 25 Å of each crystal in the slab changed the resistance by at most 0.5%. Relaxing a region about 10 Å thicker around each of those boundaries changed its resistance by at most 2%. As a second code, SIESTA with TBtrans repeated 200 of our smaller ordered boundaries in PBEsol, on the same structures and by the same formula. Of those, 95 had a guest, and 183 were drawn at random. It gave no result on 2 more. Our DFT code's whole resistance differed from SIESTA's by a median 1.3%, and by at most 20%. In seven null tests, in which the guest was the host's own atom in a shaken supercell, the resistance came within 1.5% of the clean boundary's, and our margin for a real change is twice that. Without the refined run, what the guests add in the main method moved by a median 0.2% of the clean boundary's resistance, and by at most 3%, in 51 cells of 19 cases. A null test at copper's coherent twin was then 3.6% off, so without that run the margin is 7% at a boundary that reflects under a tenth.", "lab_check": "We found no usable measurement of what a known amount of an impurity adds to a boundary's resistance. On elemental metals' clean boundaries this method missed its lab check, as in earlier studies, since real polycrystals resisted up to several times as much.", "the_dilute_site": {"about": "In r²SCAN, PBEsol and RPBE, on r²SCAN's structures, scaled to each method's lattice, at a fixed length and at 0 K. A negative energy favours the boundary over the guest's lowest site in the bulk. In 20 tests, twice the area moved such an energy by about 0.04 eV on average (3 to 6% of the mean size), and by 0.2 eV at most. The lab check above isn't of these energies.", "sort": "in place of Cu", "distance_from_the_boundary's_plane_A": 1.54, "segregation_energy_eV": {"r²SCAN": -0.29, "PBEsol": -0.31, "RPBE": -0.23}}, "by_coverage": [{"guests_per_nm2": 1.6, "guests'_spacing_along_their_rows_and_between_those_A": [8.0, 7.8], "doubts": ["Some of these results are doubtful; see the notes after them."], "results": {"r²SCAN": {"specific_resistance_fOhm_m2": 0.524, "conductance_per_fOhm_m2": 0.7082, "perfect_crystal's_ballistic_conductance_per_fOhm_m2": 1.13, "percent_of_channels_reflected": 37.1, "program's_estimate_of_the_k_sum's_error_in_the_conductance_percent": 0.6}, "PBEsol": {"specific_resistance_fOhm_m2": 0.522, "conductance_per_fOhm_m2": 0.7098, "perfect_crystal's_ballistic_conductance_per_fOhm_m2": 1.13, "percent_of_channels_reflected": 37.0, "program's_estimate_of_the_k_sum's_error_in_the_conductance_percent": 0.6}, "LAK": {"specific_resistance_fOhm_m2": 0.523, "conductance_per_fOhm_m2": 0.708, "perfect_crystal's_ballistic_conductance_per_fOhm_m2": 1.12, "percent_of_channels_reflected": 37.0, "program's_estimate_of_the_k_sum's_error_in_the_conductance_percent": 0.6}}, "clean_boundary's_specific_resistance_fOhm_m2": {"r²SCAN": 0.105, "PBEsol": 0.104, "LAK": 0.109}, "added_resistance_fOhm_m2": {"r²SCAN": 0.419, "PBEsol": 0.418, "LAK": 0.414}, "added_as_percent_of_the_clean": {"r²SCAN": 399, "PBEsol": 402, "LAK": 379}, "agreement": "All 3 methods with a value have it raise the resistance, by 379% to 402%.", "in_r²SCAN": {"guest's_neighbours_within_1.25_times_its_shortest_bonds_A": {"Cu": [2.57, 2.57, 2.58, 2.58, 2.63, 2.63, 2.66, 2.66, 2.68, 2.7, 2.7, 2.77, 2.77]}, "widening_over_the_clean_boundary_A": 0.06, "grains'_slide_from_the_start_A": 0.04, "largest_change_in_a_distance_under_3.5_A_from_the_start_A": 0.06, "guest's_Bader_charge_e": 1.2}, "notes_on_the_results": {"doubts": ["In r²SCAN and PBEsol and LAK this cell or the clean one lacks the second, refined self-consistent run, so their difference is less sure."]}}, {"guests_per_nm2": 3.19, "guests'_spacing_along_their_rows_and_between_those_A": [5.1, 6.2], "doubts": ["Some of these results are doubtful; see the notes after them."], "results": {"r²SCAN": {"specific_resistance_fOhm_m2": 0.85, "conductance_per_fOhm_m2": 0.5763, "perfect_crystal's_ballistic_conductance_per_fOhm_m2": 1.13, "percent_of_channels_reflected": 49.0, "program's_estimate_of_the_k_sum's_error_in_the_conductance_percent": 0.8}, "PBEsol": {"specific_resistance_fOhm_m2": 0.841, "conductance_per_fOhm_m2": 0.5794, "perfect_crystal's_ballistic_conductance_per_fOhm_m2": 1.13, "percent_of_channels_reflected": 48.7, "program's_estimate_of_the_k_sum's_error_in_the_conductance_percent": 0.7}, "LAK": {"specific_resistance_fOhm_m2": 0.863, "conductance_per_fOhm_m2": 0.5713, "perfect_crystal's_ballistic_conductance_per_fOhm_m2": 1.13, "percent_of_channels_reflected": 49.3, "program's_estimate_of_the_k_sum's_error_in_the_conductance_percent": 0.7}}, "clean_boundary's_specific_resistance_fOhm_m2": {"r²SCAN": 0.105, "PBEsol": 0.104, "LAK": 0.109}, "added_resistance_fOhm_m2": {"r²SCAN": 0.745, "PBEsol": 0.737, "LAK": 0.753}, "added_as_percent_of_the_clean": {"r²SCAN": 709, "PBEsol": 709, "LAK": 690}, "agreement": "All 3 methods with a value have it raise the resistance, by 690% to 709%.", "in_r²SCAN": {"guest's_neighbours_within_1.25_times_its_shortest_bonds_A": {"Cu": [2.53, 2.53, 2.56, 2.56, 2.64, 2.64, 2.64, 2.64, 2.65, 2.71, 2.71, 2.81, 2.81]}, "widening_over_the_clean_boundary_A": 0.13, "grains'_slide_from_the_start_A": 0.12, "largest_change_in_a_distance_under_3.5_A_from_the_start_A": 0.26, "guest's_Bader_charge_e": 1.16}, "notes_on_the_results": {"doubts": ["In r²SCAN and PBEsol and LAK this cell or the clean one lacks the second, refined self-consistent run, so their difference is less sure."]}}, {"guests_per_nm2": 6.39, "guests'_spacing_along_their_rows_and_between_those_A": [2.5, 6.2], "doubts": ["Some of these results are doubtful; see the notes after them."], "results": {"r²SCAN": {"specific_resistance_fOhm_m2": 0.591, "conductance_per_fOhm_m2": 0.6762, "perfect_crystal's_ballistic_conductance_per_fOhm_m2": 1.13, "percent_of_channels_reflected": 40.0, "program's_estimate_of_the_k_sum's_error_in_the_conductance_percent": 0.6}, "PBEsol": {"specific_resistance_fOhm_m2": 0.575, "conductance_per_fOhm_m2": 0.6841, "perfect_crystal's_ballistic_conductance_per_fOhm_m2": 1.13, "percent_of_channels_reflected": 39.4, "program's_estimate_of_the_k_sum's_error_in_the_conductance_percent": 0.6}, "LAK": {"specific_resistance_fOhm_m2": 0.618, "conductance_per_fOhm_m2": 0.6636, "perfect_crystal's_ballistic_conductance_per_fOhm_m2": 1.12, "percent_of_channels_reflected": 41.0, "program's_estimate_of_the_k_sum's_error_in_the_conductance_percent": 0.6}}, "clean_boundary's_specific_resistance_fOhm_m2": {"r²SCAN": 0.105, "PBEsol": 0.104, "LAK": 0.109}, "added_resistance_fOhm_m2": {"r²SCAN": 0.486, "PBEsol": 0.471, "LAK": 0.509}, "added_as_percent_of_the_clean": {"r²SCAN": 463, "PBEsol": 453, "LAK": 466}, "agreement": "All 3 methods with a value have it raise the resistance, by 453% to 466%.", "in_r²SCAN": {"guest's_neighbours_within_1.25_times_its_shortest_bonds_A": {"Ta": [2.53, 2.53], "Cu": [2.6, 2.6, 2.69, 2.69, 2.69, 2.69, 2.92, 2.92, 2.93, 2.93, 2.95, 3.0]}, "widening_over_the_clean_boundary_A": 0.29, "grains'_slide_from_the_start_A": 0.97, "largest_change_in_a_distance_under_3.5_A_from_the_start_A": 0.84, "guest's_Bader_charge_e": 0.86}, "notes_on_the_results": {"doubts": ["From its start at the searched site the grains slid by 1.0 Å, and neighbours' distances changed by up to 0.8 Å. So the boundary has changed its form, and the added resistance includes that.", "In r²SCAN and PBEsol and LAK this cell or the clean one lacks the second, refined self-consistent run, so their difference is less sure."]}}], "the_boundary": {"about": "In r²SCAN, for the clean boundary in the periodic bicrystal. A bond joins atoms within 3.05 Å. An atom is disturbed if its neighbours lie, as a root mean square, over a tenth of the shortest bond from their places in either grain.", "lattice_constants_A": [3.576, 3.576, 3.576], "energy_J_m2": 0.663, "excess_volume_A3_per_A2": 0.1, "repeat's_area_A2": 15.7, "the_boundary's_plane_is": "no mirror or glide plane", "disturbed_atoms_per_nm2": 57.5, "net_bonds_missing_per_nm2": 6.4, "shortest_distances_A": {"bicrystal": {"Cu–Cu": 2.41}, "bulk": {"Cu–Cu": 2.53}}}, "structure_at_6.39_guests_per_nm2": {"guest's_place_among_the_atoms_between_counted_from_0": 17, "repeat_in_the_plane_A": [[2.5284, 0.0, 0.0], [0.0, 6.1932, 0.0]], "lower_crystal": {"fills_the_heights_below_A": 7.459, "vectors_A": [[-2.5284, 0.0, 0.0], [0.0, -6.1932, 0.0], [1.2642, -2.0644, 0.7299]], "atoms_A": [["Cu", -0.002, 2.653, 10.743]]}, "atoms_between_A": [["Cu", -0.002, 4.72, 7.823], ["Cu", 1.262, 2.658, 8.556], ["Cu", -0.002, 0.596, 9.28], ["Cu", 1.262, 4.725, 10.011], ["Cu", -0.002, 2.663, 10.747], ["Cu", 1.262, 0.602, 11.465], ["Cu", -0.002, 4.73, 12.197], ["Cu", 1.262, 2.669, 12.946], ["Cu", -0.002, 0.608, 13.645], ["Cu", 1.262, 4.731, 14.379], ["Cu", -0.002, 2.677, 15.163], ["Cu", 1.262, 0.624, 15.816], ["Cu", -0.002, 4.751, 16.548], ["Cu", 1.262, 2.703, 17.416], ["Cu", -0.002, 0.644, 17.949], ["Cu", 1.262, 4.738, 18.721], ["Cu", 1.262, 0.497, 20.037], ["Ta", -0.002, 2.773, 20.061], ["Cu", 1.262, 4.756, 21.373], ["Cu", -0.002, 0.671, 22.131], ["Cu", 1.262, 2.727, 22.69], ["Cu", -0.002, 4.782, 23.544], ["Cu", 1.262, 0.656, 24.272], ["Cu", -0.002, 2.709, 24.938], ["Cu", 1.262, 4.766, 25.714], ["Cu", -0.002, 0.643, 26.447], ["Cu", 1.262, 2.705, 27.151], ["Cu", -0.002, 4.768, 27.898], ["Cu", 1.262, 0.64, 28.628], ["Cu", -0.002, 2.702, 29.347], ["Cu", 1.262, 4.764, 30.084], ["Cu", -0.002, 0.635, 30.814], ["Cu", 1.262, 2.697, 31.54], ["Cu", -0.002, 4.761, 32.271], ["Cu", 1.262, 0.632, 33.003], ["Cu", -0.002, 2.696, 33.729], ["Cu", 1.262, 4.758, 34.461]], "upper_crystal": {"fills_the_heights_above_A": 34.825, "vectors_A": [[2.5284, 0.0, 0.0], [0.0, 6.1932, 0.0], [-1.2642, 2.0644, 0.7299]], "atoms_A": [["Cu", -0.002, 4.757, 32.27]]}}, "run_times": ["r²SCAN relaxation between two leads, in our DFT code (57 atoms): 13 s on one H200.", "r²SCAN relaxation of a bicrystal and its third vector, in our DFT code, 2 runs (116 to 232 atoms): 18 to 35 s each on one H100.", "r²SCAN relaxation of a bicrystal and its third vector, in our DFT code, 2 runs (116 to 232 atoms): 184 to 301 s each on 32 vCPUs (AMD EPYC, Intel Xeon).", "r²SCAN relaxation between two leads, in our DFT code, 3 runs (57 to 228 atoms): 138 to 689 s each on 32 vCPUs (AMD EPYC 9755, Intel Xeon).", "r²SCAN transmission in our DFT code, 3 runs (79 to 316 atoms): 72 to 194 s each on one H100.", "PBEsol transmission in our DFT code, 4 runs (79 to 316 atoms): 58 to 196 s each on one H100.", "LAK transmission in our DFT code, 3 runs (79 to 316 atoms): 75 to 272 s each on one H100.", "r²SCAN transmission in our DFT code (79 atoms): 612 s on 32 vCPUs (AMD EPYC 9755).", "LAK transmission in our DFT code (79 atoms): 373 s on 32 vCPUs (AMD EPYC).", "r²SCAN relaxation of a bicrystal and its third vector, in our DFT code, 2 runs (58 atoms): 71 to 646 s each on 16 vCPUs (AMD EPYC, Intel Xeon)."]}